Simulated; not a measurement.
{"formula": "Sr6Ca2CuCo7O24", "space_group": "P1", "property": "magnetic ground state among collinear orders", "method": {"name": "r²SCAN+U (U = 2.3 eV on Co)", "program": "dft", "known_error": "On oxides and halides with a U in our tests, it told rightly whether a magnet has a net moment or is an antiferromagnet in 158 of 184, missed measured ordered moments by 0.3 μB on average, and gave an order to 10 of 11 that really have none. Its competing phases and elements may have used any of our builds. Put on one zero, their energies agreed within 0.13 meV per atom in nine of ten, but about one magnetic run in fifty ended in another state."}, "notes": ["The moments are spins alone, and a site's is that within a sphere whose radius is about 0.4 of its atom's shortest bond.", "A label such as Co7 counts that element's sites, in the structure's order.", "Moments that are too large can reverse the polarisation's sign, as they do in iron.", "r²SCAN binds monovalent Cu in oxides too weakly against divalent Cu and the metal, by about 0.1 eV for each Cu atom in our test against measurement. So it makes Cu₂O unstable against CuO and Cu, though the real one is stable.", "With a U, an order of the d orbitals can distort a crystal far more than it really does."], "caution": "Some of these results are doubtful; see the notes after them.", "structure": {"cell": {"a": 7.612, "b": 7.639, "c": 7.659, "alpha": 90.26, "beta": 90.14, "gamma": 90.05}, "sites": [["Sr", "1a", 0, 0, 0], ["Sr", "1a", 0.0026, 0.5007, 0.0011], ["Sr", "1a", 0.0061, 0.0043, 0.4975], ["Sr", "1a", 0.0105, 0.5032, 0.4993], ["Sr", "1a", 0.4959, 0.9968, 0.9992], ["Sr", "1a", 0.5018, 0.5027, 0.4995], ["Ca", "1a", 0.4859, 0.4961, 0.0006], ["Ca", "1a", 0.4961, 0.0006, 0.4941], ["Cu", "1a", 0.2529, 0.2504, 0.2493], ["Co", "1a", 0.2545, 0.2513, 0.7494], ["Co", "1a", 0.2536, 0.7508, 0.2486], ["Co", "1a", 0.2536, 0.7522, 0.7489], ["Co", "1a", 0.7472, 0.7514, 0.7486], ["Co", "1a", 0.7484, 0.7505, 0.2484], ["Co", "1a", 0.7489, 0.2511, 0.7496], ["Co", "1a", 0.7495, 0.2519, 0.249], ["O", "1a", 0.003, 0.2259, 0.7496], ["O", "1a", 0.0029, 0.7558, 0.2795], ["O", "1a", 0.0178, 0.7722, 0.7268], ["O", "1a", 0.2256, 0.7621, 0.9999], ["O", "1a", 0.2271, 0.5008, 0.7592], ["O", "1a", 0.2502, 0.5073, 0.2396], ["O", "1a", 0.2542, 0.2429, 0.9924], ["O", "1a", 0.256, 0.2574, 0.5065], ["O", "1a", 0.2662, 0.994, 0.2616], ["O", "1a", 0.2844, 0.7477, 0.4991], ["O", "1a", 0.2895, 0.0015, 0.7324], ["O", "1a", 0.4886, 0.722, 0.782], ["O", "1a", 0.5001, 0.2894, 0.7571], ["O", "1a", 0.5013, 0.7368, 0.2067], ["O", "1a", 0.5123, 0.2572, 0.2467], ["O", "1a", 0.7099, 0.7683, 0.4971], ["O", "1a", 0.7295, 0.9845, 0.756], ["O", "1a", 0.7427, 0.9874, 0.2423], ["O", "1a", 0.744, 0.2399, 0.5161], ["O", "1a", 0.7489, 0.2618, 0.9832], ["O", "1a", 0.7561, 0.5154, 0.2598], ["O", "1a", 0.7707, 0.5203, 0.7361], ["O", "1a", 0.7814, 0.7445, 0.9998], ["O", "1a", 0.9895, 0.247, 0.2504]], "relaxed_in": "r²SCAN+U (U = 2.3 eV on Co)", "starting_structure": "a calculated one from the Materials Project"}, "values": {"magnetic_order": "ferrimagnetic", "kind_of_order_is_decided_in_this_method": true, "net_moment_μB_per_formula_unit": 18.89, "magnetisation_T": 0.49, "site_moments_μB": {"Cu": -0.57, "Co7": 2.64, "Co3": 2.25, "Co4": 2.32, "Co1": 2.3, "Co2": 2.34, "Co6": 2.39, "Co5": 2.16, "O15": 0.14, "O24": 0.13, "O3": 0.12, "O12": 0.08, "O14": -0.06, "O2": -0.05, "O5": -0.07, "O11": -0.04, "O4": -0.07, "O10": -0.05, "O22": 0.2, "O17": 0.19, "O23": -0.05, "O16": -0.06, "O20": 0.21, "O19": 0.22, "O21": 0.18, "O18": 0.17, "O7": 0.05, "O8": 0.05, "O6": 0.04, "O9": 0.04}, "spin_polarisation_at_fermi_level_percent": -6, "list_of_orders_from_another_structure_or_filling": [{"order": "parallel spins on Co with Cu opposed", "energy_meV_per_magnetic_atom": 0}, {"order": "spins opposed in 1/5 of the Co–Co pairs at 3.81 Å and none at 3.84 Å", "energy_meV_per_magnetic_atom": 26}, {"order": "spins opposed in none of the Co–Co pairs at 3.81 Å and all at 3.84 Å", "energy_meV_per_magnetic_atom": 32}, {"order": "spins opposed in 27% of the Co–Co pairs at 3.81 Å and none at 3.84 Å (0.4 μB on Cu)", "energy_meV_per_magnetic_atom": 40}, {"order": "spins opposed in all of the Co–Co pairs at 3.81 Å and all at 3.84 Å", "energy_meV_per_magnetic_atom": 225}]}, "ground_state": {"method": "r²SCAN+U", "program": "dft", "energy_above_hull_meV_per_atom": 94}, "notes_on_the_results": {"notes": ["By their coarse meshes of k-points, the list's energies can be several meV off.", "The runs in the list of orders had another structure, spin state or filling of the orbitals than the ground state, so their energies don't measure the coupling of its spins.", "The polarisation is averaged over about 0.1 eV, and is negative since it favours the minority spin.", "The crystal's relaxation began in space group Cmm2 with 40 atoms in the primitive cell, and didn't keep that symmetry.", "Spins are parallel out to 3.76 Å, and opposed in all of the Co7–Cu pairs at 3.78 Å and in none of the Co5–Co7 pairs at 3.81 Å. The pairs that O bridges at over 140° are Co–O–Co at 3.76 Å (159 to 162°) and 3.83 Å (161 to 176°), all parallel; and Co–O–Cu at 3.78 Å (177°) and 3.83 Å (172 to 178°), all opposed.", "This is the lowest state found from 50 collinear starts. The list's distances and energies, per Cu or Co atom, are from rougher runs with fewer k-points, on the structure to which parallel spins first relaxed. With the two compared states relaxed and with the full k-points, the best other state whose large spins aren't parallel lies 4.1 meV per Cu or Co atom higher. The list leaves out further states, from +38 up.", "Parallel spins gain 36 meV per Cu or Co atom by a distortion that changes the crystal's symmetry, to which an opposed order led, and the comparison allows for that.", "The electrons with a U may settle in several states, and this is the lowest that a search found in this cell. The orbitals with a U have less symmetry than the starting structure, and the atoms were free to follow.", "It isn't a half-metal: the minority spin has a gap of 0.41 eV, but the Fermi level lies 0.28 eV below it.", "The crystal comes out as a metal with its U, which suits insulators: a U favours moments, and an order of charges or orbitals that would open a gap can be missed."]}}